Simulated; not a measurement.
{"formula": "Rb3Ag2F9", "space_group": "P-3m1", "property": "effective masses", "method": {"name": "r²SCAN without spin–orbit coupling or phonons, as the bare bands' conductivity masses, averaged over each edge's carriers at 300 K", "program": "The DFT code and BoltzTraP2 26.3.1", "known_error": "We have no test on magnets or on bands as narrow as its holes', whose masses depend strongly on the functional, and whose real carriers often hop as small polarons."}, "notes": ["A carrier's mass is the harmonic mean over directions.", "The distance to the next band is the least at one k-point, among the states within 0.1 eV of the edge.", "The moments are held in their order, which a real crystal may have lost at 300 K. Another order, even of nearly the same energy, can halve or double a heavy mass.", "The remaining notes are on the crystal's structure and ground state.", "r²SCAN can choose the wrong magnetic order, or give one to a crystal that really has none."], "caution": "Some of these results are doubtful; see the notes after them.", "structure": {"cell": {"a": 6.042, "c": 7.615}, "sites": [["Rb", "1a", 0, 0, 0], ["Rb", "2d", "1/3", "2/3", 0.3649], ["Ag", "2d", "1/3", "2/3", 0.8426], ["F", "3e", 0.5, 0, 0], ["F", "6i", 0.1746, 0.8254, 0.6906]], "relaxed_in": "r²SCAN", "starting_structure": "a calculated one from the Alexandria database"}, "values": {"electron_mass_mₑ": 2.3, "electron_masses_by_direction_mₑ": {"in the ab plane": 1.6, "along c": 14}, "electron_density_of_states_mass_mₑ": 5.4, "effective_density_of_conduction_states_at_300_K_per_cm3": 3.2e+20, "conduction_bottom_at": "L", "distance_to_the_next_conduction_band_of_its_spin_eV": 0.24, "hole_mass_mₑ": 6.6, "hole_masses_by_direction_mₑ": {"in the ab plane": 4.7, "along c": 34}, "hole_density_of_states_mass_mₑ": 8.3, "effective_density_of_valence_states_at_300_K_per_cm3": 6e+20, "valence_top_at": "K", "distance_to_the_next_valence_band_of_its_spin_eV": 0.0}, "ground_state": {"method": "r²SCAN", "program": "dft", "energy_above_hull_meV_per_atom": 26, "magnetic_order": "antiferromagnetic"}, "notes_on_the_results": {"notes": ["The gap of these bands, 1.22 eV, is well under HSE06's, 2.84, so their edges may be other states than the real ones, or have other shapes.", "The remaining notes are on the crystal's structure and ground state.", "Without a U, the gap in r²SCAN of a compound with moments on an open d shell can be several times too narrow."]}, "run_times": {"this_property": ["r²SCAN single point with band energies, 5 runs (14 atoms, 144 k-points, spin-polarised): from 17 s (bands at 38 k-points) to 76 s (bands at 320 k-points) on 16 vCPUs (Intel Xeon), summing to 3.5 min.", "BoltzTraP2, band interpolation and Boltzmann transport (14 atoms, 8 bands, 400 irreducible k-points): 7 s on 4 vCPUs (AMD EPYC).", "Together these used 56 vCPU-minutes."]}}